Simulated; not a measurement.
{"material": "amorphous Sn₆₃In₂₄Ga₁₃ oxide", "nominal_atomic_percent": {"Ga": 4.62, "In": 8.53, "O": 64.48, "Sn": 22.38}, "how_its_cells_were_made": "The learned potential PET-MAD-S 1.6 cooled 6 melts of about 101 atoms (starting temperature 3600 to 4200 K) at 79 to 92 K/ps, with its pressure corrected to DFT's, to 45% of their starting temperature, and then to 300 K in a few ps. VASP, in r²SCAN+rVV10 without spin, then relaxed each glass's atoms and volume at 0 K. Springs kept the hot anions from pairing. So fast a quench leaves more disorder than a real glass has, and the composition may really crystallise or unmix.", "cell": "Number 1 of 6. One cell's values scatter about the glass's.", "atoms_in_the_cell": {"Ga": 5, "In": 9, "O": 67, "Sn": 23}, "structure": {"method": "A learned potential's quench, last relaxed in r²SCAN+rVV10 by our DFT code.", "cubic_cell_side_angstrom": 10.962, "positions_angstrom": {"Ga": [[8.99, 8.11, 4.12], [5.58, 9.82, 8.05], [3.25, 8.18, 8.03], [4.93, 2.8, 5.38], [2.85, 0.12, 6.27]], "In": [[1.02, 9.66, 0.73], [6.18, 5.85, 4.87], [10.02, 5.34, 6.08], [8.83, 9.93, 10.13], [6.8, 3.42, 1.89], [4.23, 4.58, 10.58], [0.14, 4.62, 3.15], [0.09, 7.45, 9.07], [9.67, 2.49, 8.1]], "O": [[1.63, 3.2, 3.14], [2.35, 0.89, 1.64], [1.55, 1.34, 5.48], [5.54, 1.74, 0.78], [9.85, 3.99, 4.56], [8.47, 0.89, 9.18], [0.17, 0.55, 3.45], [4.92, 7.18, 5.78], [9.94, 10.18, 1.05], [5.89, 8.0, 0.58], [3.12, 9.61, 0.06], [8.15, 4.99, 1.05], [10.61, 0.83, 7.39], [10.18, 6.71, 3.0], [5.91, 5.36, 9.7], [8.24, 6.75, 5.29], [2.35, 3.97, 0.65], [3.34, 6.57, 0.15], [5.68, 4.29, 6.38], [6.17, 9.49, 4.24], [4.69, 7.69, 3.02], [4.85, 10.12, 1.95], [2.63, 6.52, 7.48], [8.43, 2.36, 2.87], [4.18, 5.18, 4.15], [8.57, 9.31, 5.68], [2.55, 0.56, 8.09], [9.01, 1.06, 5.3], [8.58, 4.01, 9.21], [1.76, 8.74, 8.93], [8.5, 7.53, 10.49], [6.49, 1.82, 4.89], [6.48, 10.86, 6.92], [2.71, 4.18, 6.19], [2.0, 8.58, 2.2], [0.04, 4.03, 7.33], [7.34, 8.93, 8.61], [7.23, 10.48, 0.35], [8.06, 10.63, 3.13], [10.15, 9.3, 8.74], [5.16, 0.21, 9.41], [1.89, 5.85, 2.51], [10.61, 2.3, 1.3], [7.22, 6.42, 7.89], [6.99, 4.33, 3.81], [0.86, 5.96, 4.94], [1.05, 5.65, 9.49], [8.02, 7.94, 2.51], [0.18, 7.56, 0.31], [3.37, 3.78, 8.84], [5.92, 2.72, 8.93], [0.77, 0.27, 10.31], [10.65, 5.05, 1.01], [7.99, 2.39, 0.45], [10.64, 8.97, 4.25], [4.95, 4.38, 1.54], [3.97, 9.5, 6.82], [4.01, 2.47, 3.74], [4.89, 8.23, 8.88], [4.19, 1.61, 6.55], [0.07, 3.0, 9.81], [1.16, 9.88, 6.46], [3.21, 1.77, 10.37], [3.3, 10.63, 4.45], [10.01, 6.97, 7.36], [2.56, 7.88, 4.91], [8.32, 3.65, 6.7]], "Sn": [[6.82, 1.3, 10.21], [9.46, 3.66, 0.04], [0.83, 10.52, 8.4], [9.17, 6.73, 1.23], [3.34, 4.16, 2.69], [1.47, 5.9, 0.49], [3.94, 8.19, 1.27], [10.82, 0.08, 5.44], [4.06, 1.85, 8.51], [9.52, 0.81, 2.24], [6.73, 9.45, 2.07], [6.53, 7.3, 9.74], [4.33, 8.86, 4.66], [7.28, 10.9, 5.16], [4.09, 0.36, 0.55], [1.82, 4.59, 7.92], [1.33, 2.09, 0.15], [2.24, 1.3, 3.62], [3.05, 6.02, 5.56], [8.17, 2.94, 4.77], [1.03, 7.61, 3.68], [8.29, 7.93, 7.09], [6.87, 4.37, 8.08]]}}, "density": {"method": "The volume that VASP's r²SCAN+rVV10 gave after the learned potential's quench.", "known_error": "It was 4% from the measured density (root mean square) in 45 oxide glasses and dense films.", "g_per_cm3": 6.54}, "thermal_conductivity": {"method": "Calculated by the harmonic theory of Allen and Feldman, in r²SCAN+rVV10 without spin, by our plane-wave PAW DFT code. That relaxed the cell's atoms again at its volume, to 0.003 eV/Å, and found its force constants by perturbation theory, at 500 eV and Γ. They were interpolated to 4×4×4 wavevectors, with the long-ranged forces of the Born charges. A mode's diffusivity sums its couplings to the others by the heat flux, and we gave that sum's delta function a Gaussian's standard deviation of 1 meV, which is four spacings of the lower half of the modes. The modes have Bose–Einstein statistics, and the structure is frozen at every temperature. Anharmonicity, the long free paths of sound waves, any electrons' heat and a film's interfaces are left out.", "known_error": "It usually reads low, and it failed its check on films. For about 55 bulk oxide glasses at room temperature, it gave a median 0.8 of the measured value, and 0.65 to 1.1 for eight in ten. About a quarter of those were measured as diffusivities, which we multiplied by our own heat capacities. For 19 oxide and nitride films the median was 0.8 too, but that range was 0.5 to 1.6, and it predicted the changes between one laboratory's films no better than assuming none. In–Zn and In–Ga–Zn oxides read 0.45 to 0.75, and no oxide of Hf or Zr could be checked. Other temperatures are nearly unchecked, and the cold values can be much lower still, as Si₃N₄'s was at 100 K.", "at_300_k_w_per_m_k": 0.807, "along_x_y_and_z_at_300_k_w_per_m_k": [0.828, 0.779, 0.814], "by_temperature_w_per_m_k": {"100 K": 0.434, "150 K": 0.583, "200 K": 0.686, "250 K": 0.757, "300 K": 0.807, "400 K": 0.869, "500 K": 0.902, "600 K": 0.922}}, "dielectric_response": {"method": "Perturbation theory in r²SCAN+rVV10 by our DFT code, on a shifted 2×2×2 mesh, with the ions' part from the harmonic modes at Γ. One soft mode can dominate that part in a cell.", "known_error": "These weren't themselves checked against measurements. In 356 oxide cells both constants were a median 2% above those of a method in VASP, whose static constant erred by about 25% against measured oxides. That one was 1.6 to 1.8 times too high for five of nine films with much La or Zr, and only 0.4 to 0.6 of the four highest measured constants, those of Nb₂O₅, SrTa₂O₆, LaLuO₃ and a bismuth borate.", "electronic_dielectric_constant": 4.24, "static_dielectric_constant": 14.5, "mean_born_charges_e": {"Ga": 3.14, "In": 3.34, "O": -2.09, "Sn": 4.1}}, "run_times": ["r²SCAN+rVV10 relaxation, perturbation theory with a field and Allen–Feldman sums in our DFT code (104 atoms): 674 s on 16 vCPUs (AMD EPYC)."]}